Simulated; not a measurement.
{"formula": "Ba2Zn2In", "space_group": "C2/m", "property": "Bader charges", "method": {"name": "r²SCAN, with Bader's analysis of the density", "program": "our DFT code", "known_error": "In our tests on over 100 crystals, our DFT code's and VASP's mean charges of an element differed by 0.01 e in the median, and by about 0.3 e at most, in perchlorates, where our DFT code's match a calculation with all the electrons."}, "notes": ["Sites are numbered by element in the order of the structure's list, and are given only where an element's atoms differ by 0.05 e or more.", "A Bader charge is not an oxidation state: in a salt it's usually smaller, and in an alloy it also counts how the atoms share the space.", "Our own script averages the atoms' charges, and gives any maximum of the density on a bond between two like atoms of a non-metal or metalloid to those atoms.", "Electrons between the atoms, as in an electride, count as an atom's unless the density has a maximum there."], "values": {"mean_charges_e": {"Ba": 1.08, "Zn": -0.72, "In": -0.74}, "charges_of_unlike_sites_e": {"Zn1": -0.51, "Zn2": -0.92}, "mean_basin_volumes_Å3": {"Ba": 32.4, "Zn": 30.2, "In": 33.6}}, "structure": {"cell": {"a": 11.738, "b": 5.126, "c": 12.13, "beta": 119.44}, "sites": [["Ba", "4i", 0.0218, 0, 0.3365], ["Ba", "4i", 0.216, 0, 0.1214], ["Zn", "4i", 0.368, 0, 0.4528], ["Zn", "4i", 0.4902, 0, 0.8943], ["In", "4i", 0.2736, 0, 0.6484]], "relaxed_in": "r²SCAN", "starting_structure": "a calculated one from the Alexandria database"}, "ground_state": {"method": "r²SCAN", "program": "our DFT code", "energy_above_hull_meV_per_atom": 60, "magnetic_order": "none"}, "notes_on_the_results": {"notes": ["The remaining notes are on the crystal's structure and ground state.", "Another structure of this formula, one from Alexandria in space group Immm, lies 18 meV per atom below the crystal."]}, "run_times": {"this_property": ["Our DFT code, r²SCAN single point with Bader charges (10 atoms, 300 k-points): 8 s on 16 vCPUs (AMD EPYC)."]}}